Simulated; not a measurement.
{"formula": "Zn2V2O7", "space_group": "C2/m", "property": "surface energy and band edges", "of": {"face": "(0 1 0)", "termination": "Zn, with 2 O at 0.15 Å beneath it as cut"}, "method": {"name": "r²SCAN on a slab, with HSE06 for the band edges that are marked so", "program": "dft", "known_error": "In our tests on ten faces, ionisation energies were on average 0.4 eV off in HSE06 and 0.8 in r²SCAN, and up to 1.1 and 1.7 too low (MgO), and seven faces' affinities 0.3 and 0.4 eV off on average, and up to 0.9 and 1.2; the surface energy is untested."}, "notes": ["The band edges are the crystal's own, and leave out the face's states in the gap.", "The cut breaks 12.7 Zn–O (1.99 Å) bonds per nm², for the two new faces together.", "The slab is bare and stoichiometric. A learned potential (PET-OMat) chose its cut and starting positions, from which r²SCAN relaxed it, with its middle held. A reconstruction may have been missed.", "The remaining notes are on the crystal's structure and ground state.", "In our tests on thirteen oxides of pentavalent V, the gap in r²SCAN was from 13% narrower than the measured one to 30% wider, and more often wider."], "values": {"surface_energy_J_per_m2": 0.66, "ionisation_energy_eV": 7.5, "electron_affinity_eV": 5.1, "ionisation_energy_hse06_eV": 8.27, "electron_affinity_hse06_eV": 4.69, "gap_at_face_eV": 2.28, "filled_surface_states_above_valence_top_eV": 0.12, "tensile_surface_stress_averaged_over_directions_N_per_m": 0.7, "outer_atoms_move_out_from_slab_middle_A": {"Zn": -0.33}}, "structure": {"cell": {"a": 6.576, "b": 8.436, "c": 4.98, "beta": 105.38}, "sites": [["Zn", "4g", 0, 0.3145, 0], ["V", "4i", 0.2353, 0, 0.4005], ["O", "2c", 0, 0, 0.5], ["O", "4i", 0.4223, 0, 0.7234], ["O", "8j", 0.2224, 0.1672, 0.2091]], "relaxed_in": "r²SCAN", "starting_structure": "a calculated one from the Materials Project", "slab": {"atoms": 110, "thickness_A": 21.1, "surface_cell": {"a": 7.12, "b": 9.24, "gamma": 106.3}}}, "ground_state": {"method": "r²SCAN", "program": "dft", "energy_above_hull_meV_per_atom": 23, "magnetic_order": "none"}, "notes_on_the_results": {"notes": ["Relaxing doubles the face's cell.", "The remaining notes are on the crystal's structure and ground state.", "The crystal lies 23 meV per atom above another structure of this formula, one from the Materials Project in space group C2/c."]}, "run_times": {"this_property": ["The learned potential PET-OMat, first guess at the structure, which DFT may not use (11 atoms): 8 s on 4 vCPUs (Intel Xeon).", "The learned potential PET-OMat, screening and relaxations of candidate slabs, 3 runs (at most 128 atoms): from 1.8 min (1 face) to 9.0 min (14 faces) on 16 vCPUs, summing to 13 min.", "r²SCAN relaxation in a fixed cell, 5 runs (cell with vacuum): from 15 s (33 atoms, 12 k-points, 5 steps) to 56 s (110 atoms, 6 k-points, 6 steps) on 16 vCPUs, summing to 2.7 min.", "r²SCAN relaxation in a fixed cell (66 atoms, 6 k-points, cell with vacuum, 8 steps): 60 s on 4 vCPUs (AMD EPYC 9R45).", "r²SCAN single point, 6 runs (cell with vacuum): from 11 s (33 atoms, 20 k-points) to 84 s (110 atoms, 9 k-points) on 16 vCPUs, summing to 2.9 min.", "r²SCAN single point, 6 runs: from 9 s (11 atoms, 96 k-points) to 43 s (66 atoms, 9 k-points, cell with vacuum) on 4 vCPUs, summing to 1.9 min.", "r²SCAN single point with band energies, 3 runs (cell with vacuum): from 28 s (44 atoms, 20 k-points, bands at 38 k-points) to 78 s (110 atoms, 9 k-points, bands at 17 k-points) on 16 vCPUs (AMD EPYC), summing to 2.4 min.", "r²SCAN single point with band energies, 2 runs (11 atoms, bands at 1 k-point): 6 s (75 k-points) and 8 s (80 k-points) on 4 vCPUs (AMD EPYC).", "HSE06 single point with band energies (11 atoms, 80 k-points, bands at 3 k-points): 17 s on 16 vCPUs (AMD EPYC).", "HSE06 single point, 3 runs (cell with vacuum): from 5.5 min (33 atoms, 9 k-points) to 2.2 h (66 atoms, 4 k-points) on 16 vCPUs, summing to 2.4 h.", "Together these used 45 vCPU-hours.", "These runs were for 3 cuts of its faces together."]}}